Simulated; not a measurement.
{"formula": "TlCuPu2S4", "space_group": "Cmcm", "property": "orbital make-up of the electronic states", "method": {"name": "r²SCAN, with Löwdin's projections of the states", "program": "our DFT code", "known_error": "In our tests on 61 crystals, our DFT code and VASP agreed within 0.05 eV on a centre and 1 point on a share nine times in ten, but another choice of orbitals often changes a share by 10 to 60% of itself, and typically moves a centre by 0.1 eV, or by 0.3 for an early metal's d and 0.7 for a metal's p."}, "notes": ["Our DFT code projects the states on free atoms' orbitals, made orthogonal by Löwdin's method, and our own script averages over energy, so counts and shares are approximate.", "A shell's centre is the mean energy of the middle 80% of its filled states, over all its element's atoms, and its marks are the means around their 10% and 90% points. Its count includes its share of the bonds, so a formally empty shell has one too.", "Energies are from the valence-band top, and states are counted down to −12 eV, or −17 for Tl 6s, Tl 6p, Pu 6d and S 3p. A shell may have gaps between its marks, so its centre is a mean and needn't be a level. Weight in a distant band can pull a mark far out, and the centre too.", "In reality the 5f states of Pu are much changed by spin–orbit coupling and by correlation, which are left out, so their figures are only a rough guide.", "The shares of the highest filled and the lowest empty state are means over any states that are degenerate with them. Those within 0.3 eV can differ, since a flatter band nearby can outweigh that state.", "The rest of the states lies in shells that aren't named, such as most elements' outer s, or in no orbital, as between the atoms. Most metals' empty p shells aren't projected on, so their neighbours' counts and shares take in part of that weight.", "The d shell of Pu is wide enough to take in part of the neighbours' states, so its weight in the filled states can be too high.", "These states are calculated without spin–orbit coupling, which would split Tl 6p.", "The remaining notes are on the crystal's structure and ground state.", "A partly filled 5f shell has several states in r²SCAN, and a calculation can end in one that is up to 0.1 eV per atom above the lowest, with another gap and another ranking of the magnetic orders.", "r²SCAN puts the filled 5f levels of plutonium too high and the empty ones too low, so the real gap may be much wider than r²SCAN's.", "r²SCAN can choose the wrong magnetic order, or give one to a crystal that really has none."], "caution": "The crystal's structure or ground state is in some doubt; see the notes after the results.", "values": {"filled_shells": {"Tl 6s": {"electrons_per_atom": 1.9, "centre_eV": -4.92, "lower_mark_eV": -6.4, "upper_mark_eV": -2.3}, "Tl 6p": {"electrons_per_atom": 0.8, "centre_eV": null, "lower_mark_eV": null, "upper_mark_eV": -1.9}, "Cu 3d": {"electrons_per_atom": 9.7, "centre_eV": -2.42, "lower_mark_eV": -4.1, "upper_mark_eV": -1.3}, "Pu 6d": {"electrons_per_atom": 2.0, "centre_eV": null, "lower_mark_eV": null, "upper_mark_eV": -1.7}, "Pu 5f": {"electrons_per_atom": 5.3, "centre_eV": -0.85, "lower_mark_eV": -2.2, "upper_mark_eV": -0.3}, "S 3p": {"electrons_per_atom": 4.6, "centre_eV": -3.39, "lower_mark_eV": -5.0, "upper_mark_eV": -1.5}}, "shares_within_0.3_eV_of_the_valence_band_top_percent": {"Pu 5f": 89, "S 3p": 7, "Cu 3d": 2, "Pu 6d": 1, "the rest": 1}, "shares_within_0.3_eV_of_the_conduction_band_bottom_percent": {"Pu 5f": 86, "Pu 6d": 6, "S 3p": 4, "Cu 3d": 1, "Tl 6p": 1, "the rest": 2}, "shares_of_the_highest_filled_state_percent": {"Pu 5f": 63, "S 3p": 25, "Cu 3d": 8, "Pu 6d": 2, "the rest": 2}, "shares_of_the_lowest_empty_state_percent": {"Pu 5f": 58, "Pu 6d": 31, "S 3p": 5, "Cu 3d": 2, "the rest": 5}}, "structure": {"cell": {"a": 4.018, "b": 13.968, "c": 13.765}, "sites": [["Tl", "4c", 0, 0.1066, 0.25], ["Cu", "4c", 0, 0.8362, 0.25], ["Pu", "8f", 0, 0.3674, 0.0594], ["S", "4a", 0, 0, 0], ["S", "4c", 0, 0.4278, 0.25], ["S", "8f", 0, 0.2589, 0.6127]], "relaxed_in": "r²SCAN", "starting_structure": "a calculated one from the Alexandria database"}, "ground_state": {"method": "r²SCAN", "program": "our DFT code", "energy_above_hull_meV_per_atom": 0, "magnetic_order": "antiferromagnetic"}, "notes_on_the_results": {"notes": ["Part of Tl 6p lies far down, among the s bands, which pull its lower mark down to −13.1 eV, and can pull its centre too, which comes out at −4.95 eV, so neither is given as a value.", "Part of Pu 6d lies far down, among the s bands, which pull its lower mark down to −13.1 eV, and can pull its centre too, which comes out at −5.22 eV, so neither is given as a value.", "The remaining notes are on the crystal's structure and ground state.", "The ground state's moments on plutonium are the spins alone, without the orbital moments that spin–orbit coupling brings. The real moments on plutonium, and their order, may be quite different, or they may vanish.", "The ground state's band edges weren't searched for again with spin–orbit coupling, so its gap with that may be too wide."]}, "run_times": {"this_property": ["Our DFT code, r²SCAN single point with density of states (32 atoms, 63 k-points, 224-point k-mesh for the density of states, spin-polarised): 7.3 min on 16 vCPUs (Intel Xeon)."]}}